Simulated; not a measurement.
{"formula": "Na4Cr3UO14", "space_group": "P-1", "property": "electric field gradients and quadrupole couplings", "method": {"name": "r²SCAN", "program": "dft", "known_error": "In our tests on 74 crystals, 83 quadrupole couplings of various elements lay typically 10% from the measured ones, and within 25% four times in five, though small ones can be far off."}, "notes": ["The gradients are for atoms at rest. Vzz is the tensor's principal value of largest size. A coupling is the size of eQVzz/h, for the isotope's tabulated quadrupole moment Q (Stone, IAEA, INDC(NDS)-0833, 2021). A site's number counts its element's sites in the structure's order. The gradients are calculated with harder PAW data than usual, which can change the gradients at elements other than U by about a tenth.", "Spin–orbit coupling is left out, which can move the gradients at and beside U. In our tests it moved some heavy elements' by next to nothing, and Bi's in Bi₂Se₃ by over half.", "The remaining notes are on the crystal's structure and ground state.", "Where empty 5f levels set the gap, that in r²SCAN can be far narrower than a hybrid functional's, and we haven't tested it against measurement.", "With spin–orbit coupling a gap in r²SCAN is usually too narrow, so it needn't be nearer the real one than the gap without."], "caution": "Some of these results are doubtful; see the notes after them.", "structure": {"cell": {"a": 7.122, "b": 8.449, "c": 11.494, "alpha": 80.51, "beta": 79.11, "gamma": 69.58}, "sites": [["Na", "2i", 0.0433, 0.4102, 0.1754], ["Na", "2i", 0.2206, 0.9632, 0.7147], ["Na", "2i", 0.2686, 0.7187, 0.0146], ["Na", "2i", 0.3459, 0.3496, 0.5426], ["Cr", "2i", 0.0214, 0.7631, 0.544], ["Cr", "2i", 0.2519, 0.1621, 0.9762], ["Cr", "2i", 0.4788, 0.5812, 0.7606], ["U", "2i", 0.3178, 0.8817, 0.2658], ["O", "2i", 0.0473, 0.5748, 0.6124], ["O", "2i", 0.0502, 0.0973, 0.3545], ["O", "2i", 0.063, 0.3312, 0.9491], ["O", "2i", 0.1274, 0.8306, 0.2114], ["O", "2i", 0.1444, 0.1851, 0.545], ["O", "2i", 0.2293, 0.0043, 0.925], ["O", "2i", 0.2421, 0.7659, 0.466], ["O", "2i", 0.247, 0.6732, 0.8224], ["O", "2i", 0.2509, 0.1267, 0.1234], ["O", "2i", 0.369, 0.4639, 0.1403], ["O", "2i", 0.4638, 0.2865, 0.3467], ["O", "2i", 0.4688, 0.194, 0.9119], ["O", "2i", 0.4851, 0.0774, 0.6792], ["O", "2i", 0.507, 0.5951, 0.2962]], "relaxed_in": "r²SCAN", "starting_structure": "a measured one from the Crystallography Open Database"}, "values": {"sites": {"Na1": {"Vzz_1e21_V_per_m2": 0.38, "asymmetry": 0.97, "isotope": "23Na", "quadrupole_coupling_size_MHz": 0.963, "highest_NQR_line_MHz": 0.552}, "Na2": {"Vzz_1e21_V_per_m2": -0.54, "asymmetry": 0.93, "isotope": "23Na", "quadrupole_coupling_size_MHz": 1.36, "highest_NQR_line_MHz": 0.773}, "Na3": {"Vzz_1e21_V_per_m2": 0.81, "asymmetry": 0.75, "isotope": "23Na", "quadrupole_coupling_size_MHz": 2.03, "highest_NQR_line_MHz": 1.1}, "Na4": {"Vzz_1e21_V_per_m2": 0.88, "asymmetry": 0.94, "isotope": "23Na", "quadrupole_coupling_size_MHz": 2.21, "highest_NQR_line_MHz": 1.26}, "Cr1": {"Vzz_1e21_V_per_m2": -1.23, "asymmetry": 0.32, "isotope": "53Cr", "quadrupole_coupling_size_MHz": 4.46, "highest_NQR_line_MHz": 2.26}, "Cr2": {"Vzz_1e21_V_per_m2": 1.05, "asymmetry": 0.44, "isotope": "53Cr", "quadrupole_coupling_size_MHz": 3.8, "highest_NQR_line_MHz": 1.96}, "Cr3": {"Vzz_1e21_V_per_m2": -0.74, "asymmetry": 0.52, "isotope": "53Cr", "quadrupole_coupling_size_MHz": 2.69, "highest_NQR_line_MHz": 1.4}, "U": {"Vzz_1e21_V_per_m2": 100.0, "asymmetry": 0.11, "Vzz_axis": "towards a neighbouring O"}, "O1": {"Vzz_1e21_V_per_m2": 2.94, "asymmetry": 0.86, "isotope": "17O", "quadrupole_coupling_size_MHz": 1.82, "highest_NQR_line_MHz": 0.492}, "O2": {"Vzz_1e21_V_per_m2": 4.68, "asymmetry": 0.35, "isotope": "17O", "quadrupole_coupling_size_MHz": 2.89, "highest_NQR_line_MHz": 0.849}, "O3": {"Vzz_1e21_V_per_m2": 2.89, "asymmetry": 0.95, "isotope": "17O", "quadrupole_coupling_size_MHz": 1.79, "highest_NQR_line_MHz": 0.478}, "O4": {"Vzz_1e21_V_per_m2": 1.08, "asymmetry": 0.52, "isotope": "17O", "quadrupole_coupling_size_MHz": 0.669, "highest_NQR_line_MHz": 0.191}, "O5": {"Vzz_1e21_V_per_m2": -3.04, "asymmetry": 0.71, "isotope": "17O", "quadrupole_coupling_size_MHz": 1.88, "highest_NQR_line_MHz": 0.522}, "O6": {"Vzz_1e21_V_per_m2": -2.88, "asymmetry": 0.8, "isotope": "17O", "quadrupole_coupling_size_MHz": 1.78, "highest_NQR_line_MHz": 0.486}, "O7": {"Vzz_1e21_V_per_m2": 4.03, "asymmetry": 0.44, "isotope": "17O", "quadrupole_coupling_size_MHz": 2.5, "highest_NQR_line_MHz": 0.723}, "O8": {"Vzz_1e21_V_per_m2": 3.51, "asymmetry": 0.72, "isotope": "17O", "quadrupole_coupling_size_MHz": 2.17, "highest_NQR_line_MHz": 0.602}, "O9": {"Vzz_1e21_V_per_m2": 4.4, "asymmetry": 0.28, "isotope": "17O", "quadrupole_coupling_size_MHz": 2.73, "highest_NQR_line_MHz": 0.806}, "O10": {"Vzz_1e21_V_per_m2": 3.12, "asymmetry": 0.91, "isotope": "17O", "quadrupole_coupling_size_MHz": 1.93, "highest_NQR_line_MHz": 0.518}, "O11": {"Vzz_1e21_V_per_m2": 2.79, "asymmetry": 0.74, "isotope": "17O", "quadrupole_coupling_size_MHz": 1.73, "highest_NQR_line_MHz": 0.477}, "O12": {"Vzz_1e21_V_per_m2": 4.33, "asymmetry": 0.45, "isotope": "17O", "quadrupole_coupling_size_MHz": 2.68, "highest_NQR_line_MHz": 0.776}, "O13": {"Vzz_1e21_V_per_m2": 1.12, "asymmetry": 0.45, "isotope": "17O", "quadrupole_coupling_size_MHz": 0.692, "highest_NQR_line_MHz": 0.2}, "O14": {"Vzz_1e21_V_per_m2": 4.4, "asymmetry": 0.22, "isotope": "17O", "quadrupole_coupling_size_MHz": 2.72, "highest_NQR_line_MHz": 0.809}}}, "ground_state": {"method": "r²SCAN", "program": "dft", "energy_above_hull_meV_per_atom": 0, "magnetic_order": "none"}, "notes_on_the_results": {"notes": ["Where the asymmetry is near 1, Vzz's sign and axis say little.", "The remaining notes are on the crystal's structure and ground state.", "The ground state's band edges weren't searched for again with spin–orbit coupling, so its gap with that may be too wide."]}, "run_times": {"this_property": ["r²SCAN single point with electric field gradients (44 atoms, 80 k-points, 800 eV cutoff): 3.2 min on 16 vCPUs (AMD EPYC)."]}}